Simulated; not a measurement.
{"formula": "Pb2As3O6Br", "space_group": "P2_1/m", "property": "point defect", "of": {"defect": "O vacancy", "site": ["O", "2e", 0.7998, 0.25, 0.2977]}, "method": {"name": "r²SCAN supercell at one k-point, searched from several starting structures in PBEsol, corrected for its size, and set against HSE06's band edges", "program": "VASP 6.6.1, with our DFT code for the band edges and the permittivity, and pydefect 0.10.1 for the correction", "known_error": "Seven anion vacancies' levels were 0.6 eV from measured ones on average; formation energies were 0.5 eV off for Schottky and Frenkel pairs, nearly all in halides, and a like calculation of neutral oxygen vacancies was 0.8 eV off."}, "notes": ["Charges from +2 to −4 were calculated, in a supercell of 48 atoms whose images lie 9.9 Å apart. There, at one mean-value k-point, away from Γ, VASP relaxed 15 defect structures with PBEsol, and then, with r²SCAN, the best at each charge that the defect held. A relaxation stops, often at its first step in the second functional, once it is predicted to gain under 4 meV more in the first or 8 meV in the second, and that gain is counted. One that runs out of steps may have up to 50 meV left. The size correction (after Kumagai and Oba) uses a static permittivity of 10 to 54 by axis. Of two sites it is on the one that is lowest at a charge of +2, by 0.14 eV in PBEsol. Its other charges were started only there, and on another site its levels may differ. Of the four sites that O has, only three were calculated.", "The band edges are HSE06's, by our DFT code, 4.4 eV apart. Aligned by the mean electrostatic potential, HSE06's valence-band top lies 0.42 eV below r²SCAN's, and its conduction-band bottom 0.26 eV above r²SCAN's, whose gap is 3.69 eV with the supercell's settings. These values leave out spin–orbit coupling, which narrows the ground state's gap by 0.29 eV. Unless it is said below, a deep level stays put while those edges move, so its depth changes by that edge's shift.", "Only the nearest neighbours are listed, so longer bonds may be left out.", "The remaining notes are on the crystal's structure and ground state.", "The gap in r²SCAN is typically 20 to 30% too narrow, by our tests.", "With spin–orbit coupling a gap in r²SCAN is usually too narrow, so it needn't be nearer the real one than the gap without."], "caution": "Some of these results are doubtful; see the notes after them.", "values": {"stable_charges": null, "transition_levels": null, "formation_energy_with_fermi_level_at_valence_band_top_eV": null, "formation_energy_with_fermi_level_in_mid_gap_eV": null}, "structure": {"cell": {"a": 8.344, "b": 5.378, "c": 10.776, "beta": 107.48}, "sites": [["Pb", "2e", 0.0315, 0.25, 0.221], ["Pb", "2e", 0.157, 0.25, 0.6076], ["As", "2e", 0.6002, 0.25, 0.1845], ["As", "2e", 0.6037, 0.25, 0.8352], ["As", "2e", 0.7346, 0.25, 0.5831], ["O", "2e", 0.7655, 0.25, 0.7597], ["O", "2e", 0.7998, 0.25, 0.2977], ["O", "4f", 0.1185, 0.509, 0.4087], ["O", "4f", 0.4809, 0.0032, 0.7368], ["Br", "2e", 0.1919, 0.25, 0.9236]], "relaxed_in": "r²SCAN", "starting_structure": "a calculated one from the Materials Project"}, "ground_state": {"method": "r²SCAN", "program": "our DFT code", "energy_above_hull_meV_per_atom": 0, "magnetic_order": "none"}, "notes_on_the_results": {"notes": ["The defect's levels aren't settled, since at a charge of −4 the whole cell rearranged. Started from the same rearrangement, the perfect supercell gains nothing that matters in PBEsol, so the rearrangement is the defect's own, and reaches too far for this cell.", "The study goes on without counting those runs of the defect, so none of the numbers below is settled. That leaves no calculated state at a charge of −4, though one there may be stable. It may lie far lower, so any formation energy below may be far too high, and any charge beyond those that were calculated is a guess. As the Fermi level rises through the gap, the defect's charge goes from +2 to +1, then 0, then −2, then −3. (+2/+1) lies 1.82 eV above the valence-band top and 2.55 eV below the conduction-band bottom. (+1/0) lies 1.89 eV above the valence-band top and 2.48 eV below the conduction-band bottom. (0/−2) lies 3.49 eV above the valence-band top and 0.88 eV below the conduction-band bottom. It takes more than one electron at once (negative U), and there the charge −1 lies 0.35 eV higher. (−2/−3) lies 3.82 eV above the valence-band top and 0.56 eV below the conduction-band bottom.", "At a charge of +2, its nearest As (at first 1.74 Å away) moves about 0.6 Å outwards. At a charge of +1, with one unpaired electron and 63% of the atoms' spin on one As, its nearest As (at first 1.74 Å away) moves by under 0.05 Å on average. At a charge of 0, its nearest As (at first 1.74 Å away) moves about 0.2 Å inwards. At a charge of −2, one O atom nearby moves 1.5 Å away from the site, and then has 1 As at 1.70 Å and 1 Pb at 2.30 Å. At a charge of −3, with one unpaired electron and 59% of the atoms' spin on two Pb, one O atom nearby moves 1.4 Å away from the site, and then has 1 As at 1.70 Å and 1 Pb at 2.29 Å.", "Formation energy, not settled: 1.50 eV with the Fermi level in mid-gap (−2.21 eV at the valence-band top and −0.82 eV at the conduction-band bottom), under the conditions of growth that favour the defect most, with a chemical potential, counted from the element at 0 K, of −2.26 eV for O, in equilibrium with elemental As, solid Pb₃O₂Br₂ from the Materials Project and solid Pb₅As₃O₉Br (structure by analogy). Under the conditions that favour it least, it costs 0.54 eV more. Where the energy is below zero, the defect would form until it had moved the Fermi level.", "At a charge of +1 the defect can capture an electron from the conduction-band bottom, which frees 2.48 eV. Its luminescence isn't settled, since its levels aren't, so these numbers are only for information. The atoms then move, by 8.0 amu^½ Å in mass-weighted distance, and give 1.03 eV to phonons, so the emission peaks at 1.45 eV. Of that relaxation, 0.39 eV is the correction for the cell's size, mostly for the ions' polarisation beyond it. The motion and its forces are only those within the cell. By the forces that set off that motion, the phonons' mean energy is 36 meV, and so the Huang–Rhys factor is 28. That makes the band 0.46 eV wide at half its height in the cold, and 0.59 eV at 300 K. The two states' parabolas cross 0.51 eV up, which is the classical barrier to capture without light. Any error in HSE06's gap passes into these energies.", "At a charge of −4 at least one starting structure didn't settle, or rearranged the whole cell, and is left out. It didn't settle on every site, so a lower one may have been missed. At a charge of −3 the defect has more electrons than its kind usually holds. The extra electrons may be trapped on the host's atoms beside it, and no run shows whether they would be lower if trapped far away.", "These further numbers aren't settled. A state at a charge of −4 isn't counted, since the whole cell rearranged. If it is counted, then by r²SCAN's own states, at +2, +1, 0, −1, −2, −3 and −4, (−2/−4) lies 0.74 eV below the conduction-band bottom."]}, "run_times": {"this_property": ["Our DFT code, r²SCAN single point (24 atoms, 24 k-points): 16 s on 4 vCPUs (Intel Xeon).", "Our DFT code, r²SCAN single point (24 atoms, 96 k-points): 12 s on 16 vCPUs (AMD EPYC).", "Our DFT code, HSE06 single point with band energies (24 atoms, 12 k-points, bands at 3 k-points): 1.9 min on 16 vCPUs (AMD EPYC).", "Our DFT code, r²SCAN single point with band energies (24 atoms, 50 k-points, bands at 4 k-points): 8 s on 16 vCPUs (AMD EPYC).", "Our DFT code, r²SCAN DFPT Γ-point phonons, permittivity and Born charges with their ground state (24 atoms, 24 k-points, further k-points of its own for the field's response): 82 s on 16 vCPUs (AMD EPYC).", "Our DFT code, r²SCAN DFPT Γ-point phonons with their ground state (24 atoms, 96 k-points): 3.1 min on 16 vCPUs (AMD EPYC).", "pydefect, finite-size charge corrections, 20 runs: 2 s each on 4 vCPUs, summing to 40 s.", "Its runs, timed or not, include those on the perfect crystal, and any on an element, but not those behind its hull of competing phases."]}}